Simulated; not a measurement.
{"formula": "RbTeF5", "space_group": "Pnma", "property": "effective masses", "method": {"name": "r²SCAN without spin–orbit coupling or phonons, as the bare bands' conductivity masses, averaged over each edge's carriers at 300 K", "program": "The DFT code and BoltzTraP2 26.3.1", "known_error": "We have no test on bands as narrow as its holes', whose masses depend strongly on the functional, and whose real carriers often hop as small polarons, while in our tests the electrons' masses of 12 semiconductors were 8% off HSE06's."}, "notes": ["A carrier's mass is the harmonic mean over directions.", "The distance to the next band is the least at one k-point, among the states within 0.1 eV of the edge.", "A density-of-states mass gives the effective density of states at 300 K, and can lie under the conductivity mass where a band isn't parabolic.", "Spin–orbit coupling on its heavy atoms can change the masses markedly.", "Values are capped at 50 mₑ. A heavier mass is only rough, and the interpolation's noise can make it far too light.", "Coordinates of k are in the reciprocal axes of the conventional cell.", "The remaining notes are on the crystal's structure and ground state.", "The gap of a halide in r²SCAN is typically 25 to 35% too narrow, by our tests."], "structure": {"cell": {"a": 13.887, "b": 6.28, "c": 11.398}, "sites": [["Rb", "4c", 0.095, 0.25, 0.008], ["Rb", "4c", 0.4023, 0.25, 0.8399], ["Te", "4c", 0.2422, 0.25, 0.5357], ["Te", "4c", 0.4215, 0.25, 0.215], ["F", "4c", 0.0533, 0.25, 0.3295], ["F", "4c", 0.379, 0.25, 0.5128], ["F", "8d", 0.0249, 0.5226, 0.8191], ["F", "8d", 0.0805, 0.535, 0.5882], ["F", "8d", 0.2172, 0.5338, 0.1524], ["F", "8d", 0.2433, 0.5228, 0.9148]], "relaxed_in": "r²SCAN", "starting_structure": "a measured one from the Crystallography Open Database"}, "values": {"electron_mass_mₑ": 1.5, "electron_masses_by_direction_mₑ": {"along a": 1.1, "along b": 1.2, "along c": 3.1}, "electron_density_of_states_mass_mₑ": 1.5, "effective_density_of_conduction_states_at_300_K_per_cm3": 4.8e+19, "conduction_bottom_at": "Γ", "distance_to_the_next_conduction_band_eV": 0.0, "hole_mass_mₑ": 36, "hole_masses_by_direction_mₑ": {"along b": 15, "along a": "over 50", "along c": "over 50"}, "hole_density_of_states_mass_mₑ": 22, "effective_density_of_valence_states_at_300_K_per_cm3": 2.6e+21, "valence_top_at": "near k = (0, 0.42, 0)", "distance_to_the_next_valence_band_eV": 0.0}, "ground_state": {"method": "r²SCAN", "program": "dft", "energy_above_hull_meV_per_atom": 0, "magnetic_order": "none"}, "notes_on_the_results": {"notes": ["Holes, whose edge lies at a point near k = (0, 0.42, 0): 15.3 mₑ along b, 97 along a and 120 along c, with a harmonic mean of 35.6. Their density-of-states mass, with all bands and valleys, is 22.2 mₑ. At the edge's own wavevector, the next band lies 0.01 eV lower. Among the states within 0.1 eV of the edge, that vertical distance falls to zero."]}, "run_times": {"this_property": ["r²SCAN single point with band energies, 7 runs (56 atoms, 12 k-points): from 11 s (bands at 1 k-point) to 3.0 min (bands at 320 k-points) on 16 vCPUs (AMD EPYC), summing to 9.4 min.", "BoltzTraP2, band interpolation and Boltzmann transport (56 atoms, 12 bands, 255 irreducible k-points): 7 s on 4 vCPUs (AMD EPYC).", "Together these used 2.5 vCPU-hours."]}}